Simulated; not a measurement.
{"series": "Ions by the loss of H from MH2Et2, in the gas", "what_changes": "the central atom, M", "about": "These values are gathered from the members' own records, and the series may have further members that aren't given here. A pair of members is compared in the methods that have both. The methods disagree on it if two put it in opposite orders, each by more than any stated margin, and it's otherwise too close to tell if one is within that margin. Signs are counted likewise. A percentage is null where the mean size is within the margin. Agreement between methods doesn't show that they're right.", "quantities": [{"quantity": "the threshold at 0 K of dissociative attachment, with the electron on what is lost, in eV", "methods_and_checks": ["A threshold is the least energy that an electron has to bring for the parts at rest, with no barrier or resonance calculated, and a negative one means that the step gives out energy. Single points in PySCF, in a triple-zeta basis with diffuse functions (quadruple zeta for CCSD(T)), on ωB97X-D3(BJ) structures, with a shared spin–orbit shift and, unless the value is vertical, zero-point energy. A member may never have been made. Each ion has the lowest form that any start reached. Other isomers weren't searched for, and may lie lower. Thresholds of attachment aren't checked against measurements."], "members": [{"member": "e⁻ + SiH2Et2 → SiHEt2 + H⁻", "ωB97M-V": 3.24, "PBE0-D3(BJ)": 3.17, "r²SCAN-D4": 3.09, "B2GP-PLYP-D3(BJ)": 3.37, "CCSD(T)": 3.25}, {"member": "e⁻ + GeH2Et2 → GeHEt2 + H⁻", "ωB97M-V": 2.82, "PBE0-D3(BJ)": 2.88, "r²SCAN-D4": 2.8, "B2GP-PLYP-D3(BJ)": 3.03, "CCSD(T)": 2.92}, {"member": "e⁻ + SnH2Et2 → SnHEt2 + H⁻", "ωB97M-V": 2.46, "PBE0-D3(BJ)": 2.51, "r²SCAN-D4": 2.41, "B2GP-PLYP-D3(BJ)": 2.63, "CCSD(T)": 2.51}], "agreement": {"margin": 0.05, "all methods": {"on_each_member's_sign": {"agree": 3, "disagree": 0}, "on_each_pair's_order": {"agree": 3, "disagree": 0}}, "PBE0-D3(BJ) against ωB97M-V": {"on_each_member's_sign": {"agree": 3, "disagree": 0}, "on_each_pair's_order": {"agree": 3, "disagree": 0}, "mean_difference": 0.0133, "mean_absolute_difference_as_percent_of_the_mean_size": 2.1, "mean_absolute_difference_in_changes_between_members_as_percent_of_their_mean_size": 16.7}, "r²SCAN-D4 against ωB97M-V": {"on_each_member's_sign": {"agree": 3, "disagree": 0}, "on_each_pair's_order": {"agree": 3, "disagree": 0}, "mean_difference": -0.0733, "mean_absolute_difference_as_percent_of_the_mean_size": 2.6, "mean_absolute_difference_in_changes_between_members_as_percent_of_their_mean_size": 16.7}, "B2GP-PLYP-D3(BJ) against ωB97M-V": {"on_each_member's_sign": {"agree": 3, "disagree": 0}, "on_each_pair's_order": {"agree": 3, "disagree": 0}, "mean_difference": 0.17, "mean_absolute_difference_as_percent_of_the_mean_size": 6.0, "mean_absolute_difference_in_changes_between_members_as_percent_of_their_mean_size": 10.3}, "CCSD(T) against ωB97M-V": {"on_each_member's_sign": {"agree": 3, "disagree": 0}, "on_each_pair's_order": {"agree": 3, "disagree": 0}, "mean_difference": 0.0533, "mean_absolute_difference_as_percent_of_the_mean_size": 1.9, "mean_absolute_difference_in_changes_between_members_as_percent_of_their_mean_size": 11.5}}}, {"quantity": "the threshold at 0 K of dissociative ionisation, in eV", "methods_and_checks": ["A threshold is the least energy that an electron has to bring for the parts at rest, with no barrier or resonance calculated, and a negative one means that the step gives out energy. Single points in PySCF, in a triple-zeta basis with diffuse functions (quadruple zeta for CCSD(T)), on ωB97X-D3(BJ) structures, with a shared spin–orbit shift and, unless the value is vertical, zero-point energy. A member may never have been made. Each ion has the lowest form that any start reached. Other isomers weren't searched for, and may lie lower. The check that follows covers only the members that are marked as within it. On 16 measured thresholds of dissociative ionisation (of halomethanes, three hydrides and three carbonyls), ωB97M-V is off by a mean of 0.25 eV (2.1%), which passes the limit of 3% that was set beforehand, as do its trends."], "members": [{"member": "e⁻ + SiH2Et2 → SiHEt2⁺ + H + 2 e⁻", "ωB97M-V": 10.35, "PBE0-D3(BJ)": 10.28, "r²SCAN-D4": 10.35, "B2GP-PLYP-D3(BJ)": 10.38, "CCSD(T)": 10.51}, {"member": "e⁻ + GeH2Et2 → GeHEt2⁺ + H + 2 e⁻", "ωB97M-V": 10.09, "PBE0-D3(BJ)": 10.0, "r²SCAN-D4": 10.12, "B2GP-PLYP-D3(BJ)": 10.05, "CCSD(T)": 10.24}, {"member": "e⁻ + SnH2Et2 → SnHEt2⁺ + H + 2 e⁻", "ωB97M-V": 9.71, "PBE0-D3(BJ)": 9.58, "r²SCAN-D4": 9.68, "B2GP-PLYP-D3(BJ)": 9.61, "CCSD(T)": 9.79}], "agreement": {"margin": 0.05, "all methods": {"on_each_member's_sign": {"agree": 3, "disagree": 0}, "on_each_pair's_order": {"agree": 3, "disagree": 0}}, "PBE0-D3(BJ) against ωB97M-V": {"on_each_member's_sign": {"agree": 3, "disagree": 0}, "on_each_pair's_order": {"agree": 3, "disagree": 0}, "mean_difference": -0.0967, "mean_absolute_difference_as_percent_of_the_mean_size": 1.0, "mean_absolute_difference_in_changes_between_members_as_percent_of_their_mean_size": 9.4}, "r²SCAN-D4 against ωB97M-V": {"on_each_member's_sign": {"agree": 3, "disagree": 0}, "on_each_pair's_order": {"agree": 3, "disagree": 0}, "mean_difference": 0.0, "mean_absolute_difference_as_percent_of_the_mean_size": 0.2, "mean_absolute_difference_in_changes_between_members_as_percent_of_their_mean_size": 9.4}, "B2GP-PLYP-D3(BJ) against ωB97M-V": {"on_each_member's_sign": {"agree": 3, "disagree": 0}, "on_each_pair's_order": {"agree": 3, "disagree": 0}, "mean_difference": -0.0367, "mean_absolute_difference_as_percent_of_the_mean_size": 0.6, "mean_absolute_difference_in_changes_between_members_as_percent_of_their_mean_size": 20.3}, "CCSD(T) against ωB97M-V": {"on_each_member's_sign": {"agree": 3, "disagree": 0}, "on_each_pair's_order": {"agree": 3, "disagree": 0}, "mean_difference": 0.13, "mean_absolute_difference_as_percent_of_the_mean_size": 1.3, "mean_absolute_difference_in_changes_between_members_as_percent_of_their_mean_size": 12.5}}}, {"quantity": "the threshold at 0 K of dissociative attachment, with the electron on what remains, in eV", "methods_and_checks": ["A threshold is the least energy that an electron has to bring for the parts at rest, with no barrier or resonance calculated, and a negative one means that the step gives out energy. Single points in PySCF, in a triple-zeta basis with diffuse functions (quadruple zeta for CCSD(T)), on ωB97X-D3(BJ) structures, with a shared spin–orbit shift and, unless the value is vertical, zero-point energy. A member may never have been made. Each ion has the lowest form that any start reached. Other isomers weren't searched for, and may lie lower. Thresholds of attachment aren't checked against measurements."], "members": [{"member": "e⁻ + SiH2Et2 → SiHEt2⁻ + H", "ωB97M-V": 2.89, "PBE0-D3(BJ)": 2.84, "r²SCAN-D4": 2.88, "B2GP-PLYP-D3(BJ)": 2.94, "CCSD(T)": 2.88}, {"member": "e⁻ + GeH2Et2 → GeHEt2⁻ + H", "ωB97M-V": 2.23, "PBE0-D3(BJ)": 2.23, "r²SCAN-D4": 2.21, "B2GP-PLYP-D3(BJ)": 2.27, "CCSD(T)": 2.27}, {"member": "e⁻ + SnH2Et2 → SnHEt2⁻ + H", "ωB97M-V": 1.56, "PBE0-D3(BJ)": 1.52, "r²SCAN-D4": 1.48, "B2GP-PLYP-D3(BJ)": 1.5, "CCSD(T)": 1.52}], "agreement": {"margin": 0.05, "all methods": {"on_each_member's_sign": {"agree": 3, "disagree": 0}, "on_each_pair's_order": {"agree": 3, "disagree": 0}}, "PBE0-D3(BJ) against ωB97M-V": {"on_each_member's_sign": {"agree": 3, "disagree": 0}, "on_each_pair's_order": {"agree": 3, "disagree": 0}, "mean_difference": -0.03, "mean_absolute_difference_as_percent_of_the_mean_size": 1.3, "mean_absolute_difference_in_changes_between_members_as_percent_of_their_mean_size": 3.8}, "r²SCAN-D4 against ωB97M-V": {"on_each_member's_sign": {"agree": 3, "disagree": 0}, "on_each_pair's_order": {"agree": 3, "disagree": 0}, "mean_difference": -0.0367, "mean_absolute_difference_as_percent_of_the_mean_size": 1.6, "mean_absolute_difference_in_changes_between_members_as_percent_of_their_mean_size": 5.3}, "B2GP-PLYP-D3(BJ) against ωB97M-V": {"on_each_member's_sign": {"agree": 3, "disagree": 0}, "on_each_pair's_order": {"agree": 3, "disagree": 0}, "mean_difference": 0.01, "mean_absolute_difference_as_percent_of_the_mean_size": 2.2, "mean_absolute_difference_in_changes_between_members_as_percent_of_their_mean_size": 8.3}, "CCSD(T) against ωB97M-V": {"on_each_member's_sign": {"agree": 3, "disagree": 0}, "on_each_pair's_order": {"agree": 3, "disagree": 0}, "mean_difference": -0.00333, "mean_absolute_difference_as_percent_of_the_mean_size": 1.3, "mean_absolute_difference_in_changes_between_members_as_percent_of_their_mean_size": 6.0}}}]}